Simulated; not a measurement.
{"series": "CO* → C* + O* on Ir(211)", "what_changes": "the layer that covers the face", "about": "These values are gathered from the members' own records, and the series may have further members that aren't given here. A pair of members is compared in the methods that have both. The methods disagree on it if two put it in opposite orders, each by more than any stated margin, and it's otherwise too close to tell if one is within that margin. Signs are counted likewise. A percentage is null where the mean size is within the margin. Agreement between methods doesn't show that they're right.", "quantities": [{"quantity": "the top above the free molecule, in eV", "methods_and_checks": ["Plane-wave PAW DFT. rev-vdW-DF2 made the structures and vibrations, from starts that learned potentials proposed, and r²SCAN+rVV10, optB88-vdW and RPBE are single points on those structures. optB88-vdW is close kin to rev-vdW-DF2, so their agreement shows little. RPBE has no dispersion, so it binds large fragments too weakly, to the slab and to each other. A star marks what is adsorbed. Energies are electronic, with no zero-point energy unless they say so. PET-MAD ran with D3 dispersion. A covered cell keeps its whole layer, and no barrier to getting through that is counted. Against 15 barriers of small molecules on Ru, Rh, Ir and NiAl, derived from measurements (three are those of functionals that match molecular beams, one of them RPBE), the mean absolute error was 0.41 eV (46% of the mean size) in rev-vdW-DF2, 0.50 (55%) in r²SCAN+rVV10, 0.35 (39%) in optB88-vdW and 0.16 (18%) in RPBE. On average rev-vdW-DF2 put the 7 from the gas 0.56 eV (77%) too low, the 5 splittings on the surface 0.29 eV (31%) too low and the 3 recombinations 0.28 eV (22%) too high. In rev-vdW-DF2, 29 differences between them of over 0.2 eV (0.87 on average) were 58% off, and 86% had the right sign. So rev-vdW-DF2 missed our pass mark (0.2 eV and 25%, with differences under 50% off and 85% right in sign). RPBE met it. Trends between faces are barely tested. No measured case had a halogen, a precursor or a large ligand, or was on Mo or a silicide. That check is of clean faces. Among spectators only two values were checked, water's binding among O on Ru and CO's barrier to burning among O on Rh (with 0.44 of a layer, against the measured 0.5), and the mean absolute error was 0.18 eV (20% of the mean size) in rev-vdW-DF2, 0.33 (37%) in r²SCAN+rVV10, 0.18 (21%) in optB88-vdW and 0.27 (30%) in RPBE. These are too few for a pass."], "members": [{"member": "none", "rev-vdW-DF2": -0.38, "r²SCAN+rVV10": -0.62, "optB88-vdW": -0.23, "RPBE": 0.39}, {"member": "O*, 4 in the cell, or 3.7 a nm²", "rev-vdW-DF2": 0.59, "r²SCAN+rVV10": 0.43, "optB88-vdW": 0.73, "RPBE": 1.45}, {"member": "CO*, 10 in the cell, or 9.1 a nm²", "rev-vdW-DF2": 1.07, "r²SCAN+rVV10": 0.98, "optB88-vdW": 1.25, "RPBE": 2.05}], "agreement": {"margin": 0.05, "all methods but RPBE": {"on_each_member's_sign": {"agree": 3, "disagree": 0}, "on_each_pair's_order": {"agree": 3, "disagree": 0}}, "all methods": {"on_each_member's_sign": {"agree": 2, "disagree": 1}, "on_each_pair's_order": {"agree": 3, "disagree": 0}}, "r²SCAN+rVV10 against rev-vdW-DF2": {"on_each_member's_sign": {"agree": 3, "disagree": 0}, "on_each_pair's_order": {"agree": 3, "disagree": 0}, "mean_difference": -0.163, "mean_absolute_difference_as_percent_of_the_mean_size": 24.0, "mean_absolute_difference_in_changes_between_members_as_percent_of_their_mean_size": 10.3}, "optB88-vdW against rev-vdW-DF2": {"on_each_member's_sign": {"agree": 3, "disagree": 0}, "on_each_pair's_order": {"agree": 3, "disagree": 0}, "mean_difference": 0.157, "mean_absolute_difference_as_percent_of_the_mean_size": 23.0, "mean_absolute_difference_in_changes_between_members_as_percent_of_their_mean_size": 2.8}, "RPBE against rev-vdW-DF2": {"on_each_member's_sign": {"agree": 2, "disagree": 1}, "on_each_pair's_order": {"agree": 3, "disagree": 0}, "mean_difference": 0.87, "mean_absolute_difference_as_percent_of_the_mean_size": 127.9, "mean_absolute_difference_in_changes_between_members_as_percent_of_their_mean_size": 14.5}}}]}